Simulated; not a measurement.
{"step": "N2H4* → 2 NH2*", "covered_by": "Cl*, 6 in the cell, or 6.0 a nm²", "face": "Rh(111)", "about": "Part of a network of reactions for the thermal atomic layer deposition of Rh on itself. The slab was cut from the crystal at rev-vdW-DF2's lattice (a = 3.811 Å), and is 6.6 Å thick, with its lowest 50% of atoms held. In rev-vdW-DF2's tests of this slab with Cl, CO and an adatom, a finer k-mesh than the energies' moved an energy of adsorption by up to 0.01 eV (0.6%), a wider cell (where the site was the same) by 0.04 eV (2.1%), and more held layers by 0.06 eV (3.0%), where the percentages are of those energies' mean size. The clean slab has no moment in rev-vdW-DF2, but r²SCAN+rVV10 has a magnetic state that is 3 meV an atom lower, which isn't used.", "method": "Plane-wave PAW DFT in our DFT code. rev-vdW-DF2 made the structures and vibrations, from starts that learned potentials proposed, and r²SCAN+rVV10, optB88-vdW and RPBE are single points on those structures. optB88-vdW is close kin to rev-vdW-DF2, so their agreement shows little. RPBE has no dispersion, so it binds large fragments too weakly, to the slab and to each other. A star marks what is adsorbed. Energies are electronic, with no zero-point energy unless they say so. PET-MAD ran with D3 dispersion. The slab is Rh64, with its lowest 32 atoms held, in a cell of 1.01 nm² by 22.5 Å, with a dipole correction. Its k-mesh is 2×2 shifted for structures and 3×3 shifted for energies, which are extrapolated from a Gaussian smearing of 0.2 eV. Each energy had a search for lower electronic states. rev-vdW-DF2's also tested for a magnet, and the other methods have spin only where it found one. In a bond or a structure the slab's atoms are marked (s) and the layer's (l), and z is from the slab's highest atom under the layer alone. Atoms count as bonded within 1.22 times the sum of their covalent radii plus 0.1 Å, and hollows of different stacking aren't told apart. Wavenumbers are with the slab held still, so by the reduced mass the stretch of a bond to one of its atoms is too low, by up to about half where that atom is much the lighter. The layer is held still too, so the stretch of a heavy atom's bond to one of its light atoms can be several times too low. The layer's copies are spectators, and whatever the equation names is added to them. Every structure has that same count, which stay whole on the slab but are arranged anew, and its energy is taken against the layer alone, as its own search arranged it, which needn't be the lowest way. What is added can squeeze the spectators into the rest of a small cell, which can cost more than on a wide face at this coverage. Only a metal atom that is added, bare or in a complex, may bond to spectators, and not if one of its ligands is their like. Any other bond to one counts as another species, and so as another step. Whether such a layer would form, or last at a process's temperature, isn't tested here. Each reactant and product is at its lowest found, in a cell of its own with the whole layer.", "the_layer_alone_in_rev-vdW-DF2": {"copies_by_their_bonds": {"Cl to 3 Rh": 4, "Cl to 2 Rh": 2}}, "search": "The learned potential PET-MAD began 18 scans and 40 guesses with the bonds half made, tried tops in 112 further arrangements of the spectators, and refined the lowest. DFT tried 4 of its lowest paths, and a lower one may exist. Moves between sites, of the spectators too, are taken to be faster than the step.", "known_errors": ["Against 15 barriers of small molecules on Ru, Rh, Ir and NiAl, derived from measurements (three are those of functionals that match molecular beams, one of them RPBE), the mean absolute error was 0.41 eV (46% of the mean size) in rev-vdW-DF2, 0.50 (55%) in r²SCAN+rVV10, 0.35 (39%) in optB88-vdW and 0.16 (18%) in RPBE. On average rev-vdW-DF2 put the 7 from the gas 0.56 eV (77%) too low, the 5 splittings on the surface 0.29 eV (31%) too low and the 3 recombinations 0.28 eV (22%) too high. In rev-vdW-DF2, 29 differences between them of over 0.2 eV (0.87 on average) were 58% off, and 86% had the right sign. So rev-vdW-DF2 missed our pass mark (0.2 eV and 25%, with differences under 50% off and 85% right in sign). RPBE met it. Trends between faces are barely tested. No measured case had a halogen, a precursor or a large ligand, or was on Mo or a silicide.", "That check is of clean faces. Among spectators only two values were checked, water's binding among O on Ru and CO's barrier to burning among O on Rh (with 0.44 of a layer, against the measured 0.5), and the mean absolute error was 0.18 eV (20% of the mean size) in rev-vdW-DF2, 0.33 (37%) in r²SCAN+rVV10, 0.18 (21%) in optB88-vdW and 0.27 (30%) in RPBE. These are too few for a pass.", "A lower arrangement may exist. A fragment that is no step's reactant has seldom had such a start.", "Of 161 random states and tops on covered faces, a search twice as long from another seed found one lower by over 0.1 eV for 29 (18%), by 1.12 eV at most, and only a higher one for 25. It found one for 1 of the 2 that had none.", "In 14 random cases with no spin in the narrower cells, VASP's r²SCAN+rVV10 gave the saddles' heights over their two ends within 0.008 eV of this program's on average (1.0% of their mean size), and 0.04 eV at worst."], "outcome": "The top is a saddle that was converged on DFT's forces, with a negative curvature along its mode. DFT relaxations from its two sides gave the structures before and after it. Those could stop at 0.05 eV/Å, so either may be a shelf and no true minimum.", "top_above_the_reactants_eV": {"covered": {"rev-vdW-DF2": 0.82, "r²SCAN+rVV10": 0.95, "optB88-vdW": 0.77, "RPBE": 0.77, "range": "0.18 eV, 22% of their mean size (0.18 eV without RPBE)"}, "clean": {"rev-vdW-DF2": 0.39, "r²SCAN+rVV10": 0.49, "optB88-vdW": 0.33, "RPBE": 0.33}}, "top_above_the_free_molecule_eV": {"covered": {"rev-vdW-DF2": -0.96, "r²SCAN+rVV10": -1.07, "optB88-vdW": -1.06, "RPBE": 0.05, "range": "1.12 eV, 143% of their mean size (0.11 eV without RPBE)", "signs": "differ, but only by RPBE's"}, "clean": {"rev-vdW-DF2": -1.17, "r²SCAN+rVV10": -1.28, "optB88-vdW": -1.19, "RPBE": -0.27}}, "top_above_the_products_eV": {"covered": {"rev-vdW-DF2": 1.41, "r²SCAN+rVV10": 1.59, "optB88-vdW": 1.37, "RPBE": 1.36, "range": "0.23 eV, 16% of their mean size (0.22 eV without RPBE)"}, "clean": {"rev-vdW-DF2": 1.69, "r²SCAN+rVV10": 1.92, "optB88-vdW": 1.66, "RPBE": 1.59}}, "reaction_energy_eV": {"covered": {"rev-vdW-DF2": -0.59, "r²SCAN+rVV10": -0.63, "optB88-vdW": -0.6, "RPBE": -0.59, "range": "0.04 eV, 7% of their mean size (0.04 eV without RPBE)", "signs": "agree"}, "clean": {"rev-vdW-DF2": -1.3, "r²SCAN+rVV10": -1.44, "optB88-vdW": -1.33, "RPBE": -1.26}}, "rise_of_the_top_from_the_clean_face_eV": {"rev-vdW-DF2": 0.22, "r²SCAN+rVV10": 0.21, "optB88-vdW": 0.13, "RPBE": 0.32, "range": "0.19 eV, 86% of their mean size (0.09 eV without RPBE)", "signs": "agree"}, "rates": {"about": "By transition-state theory, at kT/h over the highest in free energy of the top and the two sides, with no tunnelling, diffusion or count of equivalent paths. Where two fragments meet, a constant is per site, and is to be multiplied by both coverages. The adsorbate's atoms vibrate harmonically on a rigid slab, with imaginary modes and those under 50 cm⁻¹ raised to that, which understates the entropy of what is loosely bound. They leave out the layer's own vibrations and the entropy of its arrangements.", "°C": [200, 300, 400], "forward": {"rev-vdW-DF2_zero_point_change_to_the_top_eV": -0.21, "rev-vdW-DF2_prefactor_over_the_top_at_300_°C_per_s": "8.0e+13", "log10_rate_constant_per_s": {"rev-vdW-DF2": [7.2, 8.5, 9.5], "r²SCAN+rVV10": [5.8, 7.4, 8.5], "optB88-vdW": [7.8, 9.0, 9.9], "RPBE": [7.8, 9.0, 9.9], "range": [2.0, 1.6, 1.4], "range_without_RPBE": [2.0, 1.6, 1.4]}}, "backward": {"rev-vdW-DF2_zero_point_change_to_the_top_eV": -0.12, "rev-vdW-DF2_prefactor_over_the_top_at_300_°C_per_s": "6.5e+13", "log10_rate_constant_per_s": {"rev-vdW-DF2": [-0.1, 2.5, 4.2], "r²SCAN+rVV10": [-2.0, 0.9, 2.9], "optB88-vdW": [0.3, 2.8, 4.5], "RPBE": [0.4, 2.9, 4.6], "range": [2.4, 2.0, 1.7], "range_without_RPBE": [2.3, 1.9, 1.6]}}, "from_the_gas": {"about": "Of an ideal gas that is trapped at every collision, and then either leaves or takes this step, on 15 sites a nm². It assumes a free way to where the path begins, which may be a ready hole in the layer, so the real chance may be orders of magnitude lower.", "collisions_per_site_and_s_at_10_Pa": [14000.0, 13000.0, 12000.0], "log10_chance_per_collision_if_the_way_in_is_free": {"rev-vdW-DF2": [0.0, 0.0, 0.0], "r²SCAN+rVV10": [0.0, 0.0, 0.0], "optB88-vdW": [0.0, 0.0, 0.0], "RPBE": [-3.3, -3.3, -3.1], "range": [3.3, 3.3, 3.1], "range_without_RPBE": [0.0, 0.0, 0.0]}}}, "in_rev-vdW-DF2": {"apart": {"N2H4*": "N to 1 Rh (×2)", "NH2*": "N to 2 Rh"}, "along_the_path": {"before": {"eV_against_the_top_on_the_structures_mesh": -0.78, "parting_N1–N4_Å": 1.47, "bonded": "N to 1 Rh (×2)"}, "top": {"eV_against_the_top_on_the_structures_mesh": 0.0, "parting_N1–N4_Å": 2.72, "bonded": "N to 1 Rh (×2)"}, "after": {"eV_against_the_top_on_the_structures_mesh": -0.11, "parting_N1–N4_Å": 2.77, "bonded": "N to 1 Rh (×2)"}}, "at_the_top": {"bonds_to_the_slab_Å": {"N1–Rh(s)": [1.9], "N4–Rh(s)": [1.94]}, "own_bonds_Å": {"N1–H2": 1.02, "N1–H3": 1.03, "N4–H5": 1.02, "N4–H6": 1.02}, "bader_charge_e": -0.26, "bader_charges_e": {"N1": -0.89, "H2": 0.39, "H3": 0.41, "N4": -0.92, "H5": 0.38, "H6": 0.37}, "work_function_eV": {"the_layer_alone": 5.45, "with_it": 5.24}, "wavenumbers_cm-1": "248i 165 168 201 239 256 383 435 548 556 741 751 1426 1450 3263 3337 3456 3465", "to_the_nearest_spectators_Å": ["H3–Cl(l) 2.28", "H5–Cl(l) 2.58", "H6–Cl(l) 2.97"], "structure_Å": "N1 0.00 0.00 1.99; H2 -0.37 -0.80 2.51; H3 0.52 0.69 2.55; N4 1.33 -2.37 2.01; H5 2.17 -2.09 2.53; H6 0.84 -3.14 2.48; Rh(s) 0.03 0.08 0.09; Rh(s) 1.34 -2.26 0.08; Cl(l) 1.53 2.72 2.30; Cl(l) 4.13 -0.54 1.87; Cl(l) -0.48 -5.75 1.99"}}, "doubts": ["The barrier to getting through the layer from the gas has no estimate here, and may be what limits this step.", "Some of these results are doubtful; see the notes after them."], "notes_on_the_results": {"doubts": ["In rev-vdW-DF2 the minimum just after the top is shallow, and lies about 1.30 eV above the products' own states. The way on from there wasn't followed, so the barrier may be too low."]}, "run_times": ["a search for a fragment's layers with the learned potential PET-MAD (80 atoms): 1,320 s on 16 vCPUs (AMD EPYC).", "anneals by molecular dynamics, and relaxations with a learned potential, and not DFT (70 atoms): 82 s on one shared H100.", "relaxations with a learned potential, and not DFT (70 atoms): 1 s on one shared H100.", "rev-vdW-DF2 relaxation of a slab in our DFT code, 4 runs (70 atoms): 43 to 54 s each on 16 vCPUs (AMD EPYC).", "rev-vdW-DF2 single point on a slab in our DFT code, with a search for lower electronic states, 3 runs (70 to 76 atoms): 22 to 558 s each on 16 vCPUs (AMD EPYC, Intel Xeon).", "a search for a fragment's poses with the learned potential PET-MAD (70 atoms): 148 s on 16 vCPUs (AMD EPYC).", "a search for a step's saddles with the learned potential PET-MAD, 2 runs (70 to 76 atoms): 1,150 to 1,165 s each on 16 vCPUs (AMD EPYC).", "a search for a fragment's poses among spectators with the learned potential PET-MAD (76 atoms): 407 s on 16 vCPUs (AMD EPYC).", "rev-vdW-DF2 search for a saddle and its ends in our DFT code, with the learned potential PET-MAD choosing the steps (76 atoms): 1,614 s on 16 vCPUs (Intel Xeon).", "r²SCAN+rVV10 single point on a slab in our DFT code, with a search for lower electronic states, 2 runs (70 to 76 atoms): 106 to 135 s each on 16 vCPUs (AMD EPYC).", "optB88-vdW single point on a slab in our DFT code, with a search for lower electronic states, 2 runs (70 to 76 atoms): 40 to 48 s each on 16 vCPUs (AMD EPYC).", "RPBE single point on a slab in our DFT code, with a search for lower electronic states, 2 runs (70 to 76 atoms): 27 to 173 s each on 16 vCPUs (AMD EPYC, Intel Xeon).", "rev-vdW-DF2 force constants of an adsorbate by finite differences in our DFT code (76 atoms): 469 s on 16 vCPUs (AMD EPYC)."]}